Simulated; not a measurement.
{"formula": "NaCuSnCl6", "space_group": "P-31c", "property": "Bader charges", "method": {"name": "r²SCAN+rVV10, with Bader's analysis of the density", "program": "our DFT code", "known_error": "In our tests on over 100 crystals, our DFT code's and VASP's mean charges of an element differed by 0.01 e in the median, and by about 0.3 e at most, in perchlorates, where our DFT code's match a calculation with all the electrons."}, "notes": ["A Bader charge is not an oxidation state: in a salt it's usually smaller, and in an alloy it also counts how the atoms share the space.", "Our own script averages the atoms' charges, and gives any maximum of the density on a bond between two like atoms of a non-metal or metalloid to those atoms.", "The values leave out spin–orbit coupling.", "The remaining notes are on the crystal's structure and ground state.", "r²SCAN binds monovalent Cu in halides too weakly against divalent Cu and the metal, by 0.3 to 0.5 eV for each Cu atom in our tests against measurement. So it makes the real CuCl, CuBr and CuI unstable, and halides with less Cu too stable.", "r²SCAN+rVV10 puts Cu's and Ag's filled d levels too high, so such a compound's gap is typically 1 to 2 eV too narrow, and can close."], "structure": {"cell": {"a": 6.379, "c": 11.965}, "sites": [["Na", "2b", 0, 0, 0], ["Cu", "2c", "1/3", "2/3", 0.25], ["Sn", "2d", "2/3", "1/3", 0.25], ["Cl", "12i", 0.0052, 0.3604, 0.6333]], "relaxed_in": "r²SCAN+rVV10", "starting_structure": "a calculated one from the Alexandria database"}, "values": {"mean_charges_e": {"Na": 0.89, "Cu": 0.74, "Sn": 2.11, "Cl": -0.62}, "mean_basin_volumes_Å3": {"Na": 9.3, "Cu": 11.9, "Sn": 12.7, "Cl": 29.4}}, "ground_state": {"method": "r²SCAN+rVV10", "program": "our DFT code", "energy_above_hull_meV_per_atom": 25, "magnetic_order": "none"}, "run_times": {"this_property": ["Our DFT code, r²SCAN+rVV10 single point with Bader charges (18 atoms, 144 k-points): 19 s on 16 vCPUs (Intel Xeon)."]}}